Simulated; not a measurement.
{"formula": "Cs2CeIn2As4", "space_group": "C2/m", "property": "effective masses", "method": {"name": "r²SCAN+rVV10 without spin–orbit coupling or phonons, as the bare bands' conductivity masses, averaged over each edge's carriers at 300 K", "program": "The DFT code and BoltzTraP2 26.3.1"}, "notes": ["A carrier's mass is the harmonic mean over directions.", "The distance to the next band is the least at one k-point, among the states within 0.1 eV of the edge.", "A density-of-states mass gives the effective density of states at 300 K, and can lie under the conductivity mass where a band isn't parabolic.", "Spin–orbit coupling on its heavy atoms can change the masses markedly.", "Values are capped at 50 mₑ. A heavier mass is only rough, and the interpolation's noise can make it far too light.", "Coordinates of k are in the reciprocal axes of the conventional cell.", "The remaining notes are on the crystal's structure and ground state.", "r²SCAN leaves the 4f electron of trivalent Ce at the Fermi level, which can make an insulator a metal. A partly filled 4f shell has several states in r²SCAN, and a calculation can end in one that is up to 0.1 eV per atom above the lowest."], "caution": "Some of these results are doubtful; see the notes after them.", "values": {"electron_mass_mₑ": 29, "electron_masses_by_direction_mₑ": {"along b": 12, "at 8° from the normal to the bc plane": "over 50", "at 8° from c": "over 50"}, "electron_density_of_states_mass_mₑ": 13, "effective_density_of_conduction_states_at_300_K_per_cm3": 1.2e+21, "conduction_bottom_at": "near k = (0.33, 0, −0.15)", "distance_to_the_next_conduction_band_eV": 0.04, "hole_mass_mₑ": 1.3, "hole_masses_by_direction_mₑ": {"along b": 0.82, "at 2° from c": 1.2, "at 2° from the normal to the bc plane": 4.9}, "hole_density_of_states_mass_mₑ": 2.7, "effective_density_of_valence_states_at_300_K_per_cm3": 1.1e+20, "valence_top_at": "near k = (0, 0.21, 0)", "distance_to_the_next_valence_band_eV": 0.03}, "structure": {"cell": {"a": 16.13, "b": 4.332, "c": 8.568, "beta": 107.11}, "sites": [["Cs", "4i", 0.1298, 0, 0.553], ["Ce", "2a", 0, 0, 0], ["In", "4i", 0.3328, 0, 0.0296], ["As", "4i", 0.1989, 0, 0.1681], ["As", "4i", 0.4907, 0, 0.2242]], "relaxed_in": "r²SCAN+rVV10", "starting_structure": "a calculated one from the Alexandria database"}, "ground_state": {"method": "r²SCAN+rVV10", "program": "dft", "energy_above_hull_meV_per_atom": 5, "magnetic_order": "none"}, "notes_on_the_results": {"notes": ["Electrons, whose edge lies at a point near k = (0.33, 0, −0.15): 12.1 mₑ along b, 76 at 8° from the normal to the bc plane and 120 at 8° from c, with a harmonic mean of 28.7. Their density-of-states mass, with all bands and valleys, is 13.0 mₑ. At the edge's own wavevector, the next band lies 0.10 eV higher. Among the states within 0.1 eV of the edge, that vertical distance falls to about 0.04 eV.", "HSE06 puts the conduction bottom near k = (0, 0.5, 0.5), so the electrons' masses may differ from these.", "HSE06 puts the valence top at Γ, so the holes' masses may differ from these.", "The gap of these bands, 0.63 eV, is well under HSE06's with spin–orbit coupling, 1.11, so their edges may be other states than the real ones, or have other shapes.", "The conduction band may be cerium's 4f, which r²SCAN misplaces.", "The remaining notes are on the crystal's structure and ground state.", "At its size, the gap in r²SCAN+rVV10 is typically 20 to 40% too narrow, by our tests, and can be under half the real one.", "Its Ce comes out tetravalent, with no moment, which is doubtful in a compound without N, O, F or Cl: in our tests Ce was trivalent in all 30 such compounds that had a gap and a measured structure, though most of their formulas ask for that. So the real crystal, if it exists, may have moments on Ce, and then a narrower gap or none, whatever the method's usual error."], "on_the_method": {"known_error": "We have no test on bands as narrow as its electrons', whose masses depend strongly on the functional, and whose real carriers often hop as small polarons."}}, "run_times": {"this_property": ["r²SCAN+rVV10 single point with band energies, 6 runs (9 atoms, 96 k-points): from 10 s (bands at 58 k-points) to 42 s (bands at 320 k-points) on 16 vCPUs, summing to 2.4 min.", "r²SCAN+rVV10 single point with band energies (9 atoms, 96 k-points, bands at 2 k-points): 24 s on 4 vCPUs (AMD EPYC).", "BoltzTraP2, band interpolation and Boltzmann transport (9 atoms, 9 bands, 639 irreducible k-points): 30 s on 4 vCPUs (AMD EPYC).", "Together these used 42 vCPU-minutes."]}}